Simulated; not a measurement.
{"formula": "Sr2MnN3", "space_group": "P-1", "property": "electric field gradients and quadrupole couplings", "method": {"name": "r²SCAN", "program": "dft", "known_error": "In our tests on 74 crystals, none a known magnet or with a U, 83 quadrupole couplings lay typically 10% from the measured ones, but small ones can be far off, and in four salts with nearly degenerate d orbitals Fe's Mössbauer splittings were mostly 1.6 to 3 times too large."}, "notes": ["The gradients are for atoms at rest. Vzz is the tensor's principal value of largest size. A coupling is the size of eQVzz/h, for the isotope's tabulated quadrupole moment Q (Stone, IAEA, INDC(NDS)-0833, 2021). A site's number counts its element's sites in the structure's order.", "The gradients are those of the magnetic state, whose order, uneven filling of the orbitals or slight distortion can give a site a gradient or an asymmetry that the structure's symmetry forbids. Where it makes a site's atoms differ, the largest is given. An NQR line leaves out the hyperfine field of that order, which would split it.", "The remaining notes are on the crystal's structure and ground state.", "r²SCAN can choose the wrong magnetic order, or give one to a crystal that really has none."], "caution": "Some of these results are doubtful; see the notes after them.", "structure": {"cell": {"a": 5.662, "b": 5.952, "c": 6.641, "alpha": 73.13, "beta": 68.42, "gamma": 64.2}, "sites": [["Sr", "2i", 0.0807, 0.1885, 0.1619], ["Sr", "2i", 0.3418, 0.5566, 0.301], ["Mn", "2i", 0.3632, 0.0587, 0.6805], ["N", "2i", 0.1488, 0.3604, 0.7368], ["N", "2i", 0.3054, 0.9285, 0.4904], ["N", "2i", 0.3846, 0.8373, 0.9109]], "relaxed_in": "r²SCAN", "starting_structure": "a guess, made by putting other elements into another crystal's structure, and relaxing or resizing it with learned potentials"}, "values": {"sites": {"Sr1": {"Vzz_1e21_V_per_m2": -5.42, "asymmetry": 0.66, "isotope": "87Sr", "quadrupole_coupling_size_MHz": 39.9, "highest_NQR_line_MHz": 6.41}, "Sr2": {"Vzz_1e21_V_per_m2": -3.45, "asymmetry": 0.54, "isotope": "87Sr", "quadrupole_coupling_size_MHz": 25.5, "highest_NQR_line_MHz": 4.14}, "Mn": {"Vzz_1e21_V_per_m2": -4.08, "asymmetry": 0.6, "Vzz_axis": "at 79° to its shortest bond (to N)", "isotope": "55Mn", "quadrupole_coupling_size_MHz": 32.5, "highest_NQR_line_MHz": 9.21}, "N1": {"Vzz_1e21_V_per_m2": 0.62, "asymmetry": 0.53, "isotope": "14N", "quadrupole_coupling_size_MHz": 0.306, "highest_NQR_line_MHz": 0.27}, "N2": {"Vzz_1e21_V_per_m2": 2.56, "asymmetry": 0.63, "isotope": "14N", "quadrupole_coupling_size_MHz": 1.26, "highest_NQR_line_MHz": 1.15}, "N3": {"Vzz_1e21_V_per_m2": 0.44, "asymmetry": 0.99, "isotope": "14N", "quadrupole_coupling_size_MHz": 0.22, "highest_NQR_line_MHz": 0.219}}}, "ground_state": {"method": "r²SCAN", "program": "dft", "energy_above_hull_meV_per_atom": 0, "magnetic_order": "antiferromagnetic"}, "notes_on_the_results": {"notes": ["By Löwdin's projections, Mn's d orbitals hold 5.46 electrons, and dxy + dx²−y² − (dxz + dyz)/2 − dz² is −0.28, with z along the axis of Vzz. These counts move charge from anions to cations, so they compare only between sites with like neighbours, and to about 0.03 electron. A positive imbalance makes Vzz more positive, but uneven p orbitals, which aren't counted, often outweigh it.", "Where the asymmetry is near 1, Vzz's sign and axis say little.", "The remaining notes are on the crystal's structure and ground state.", "Without a U, the gap in r²SCAN of a compound with moments on an open d shell can be several times too narrow."]}, "run_times": {"this_property": ["r²SCAN single point with electric field gradients (12 atoms, 224 k-points, spin-polarised): 49 s on 16 vCPUs (AMD EPYC).", "r²SCAN single point (12 atoms, 224 k-points, spin-polarised): 63 s on 16 vCPUs (AMD EPYC).", "Together these used 30 vCPU-minutes."]}}